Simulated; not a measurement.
{"formula": "Rb2Si2S5", "space_group": "C2/c", "property": "band gap", "method": {"name": "HSE06, without phonons or spin–orbit coupling, but for the values that name the coupling", "program": "dft"}, "values": {"band_gap_eV": 4.38, "gap_type": "direct", "valence_top_at": "Γ", "conduction_bottom_at": "Γ", "least_direct_gap_eV": 4.38, "band_gap_with_spin_orbit_eV": 4.38}, "structure": {"cell": {"a": 15.058, "b": 15.126, "c": 9.01, "beta": 106.72}, "sites": [["Rb", "8f", 0.1345, 0.071, 0.1381], ["Rb", "8f", 0.1547, 0.3635, 0.3743], ["Si", "8f", 0.0646, 0.2054, 0.6181], ["Si", "8f", 0.1057, 0.3718, 0.9005], ["S", "4e", 0, 0.5464, 0.25], ["S", "4e", 0, 0.8797, 0.25], ["S", "8f", 0.0423, 0.2856, 0.0324], ["S", "8f", 0.117, 0.1298, 0.4764], ["S", "8f", 0.1699, 0.2876, 0.7649], ["S", "8f", 0.2046, 0.4454, 0.0505]], "relaxed_in": "r²SCAN+rVV10", "starting_structure": "a calculated one from the Materials Cloud three-dimensional crystals database, as copied in the data set Massive Atomic Diversity"}, "ground_state": {"method": "r²SCAN+rVV10", "program": "dft", "energy_above_hull_meV_per_atom": 0, "band_gap_eV": 3.71, "magnetic_order": "none"}, "notes_on_the_results": {"notes": ["Spin–orbit coupling doesn't change the gap in r²SCAN on this structure, and so is taken not to change HSE06's."], "on_the_method": {"known_error": "In our tests on crystals other than halides to which it gave 4 to 6 eV, HSE06 missed 14 measured band gaps by 0.4 eV on average, nearly always too narrow, and 28 edges of absorption by as much, either way."}}, "run_times": {"this_property": ["HSE06 single point with band energies (36 atoms, 9 k-points, bands at 5 k-points): 39 s on 32 vCPUs (AMD EPYC).", "r²SCAN single point (36 atoms, 12 k-points): 23 s on 4 vCPUs (AMD EPYC).", "r²SCAN single point (36 atoms, 48 k-points): 18 s on 16 vCPUs (AMD EPYC).", "r²SCAN single point with band energies, 2 runs (36 atoms, 12 k-points): 12 s (bands at 6 k-points) and 38 s (bands at 48 k-points) on 16 vCPUs (AMD EPYC).", "r²SCAN+SOC single point with band energies (36 atoms, 12 k-points, with a search for the band edges over many further k-points): 68 s on 16 vCPUs (AMD EPYC).", "Together these used 59 vCPU-minutes.", "Of these, the runs added for a study of the band edges with spin–orbit coupling (methods run: r²SCAN, r²SCAN+SOC) used 38 vCPU-minutes.", "A calculation may also rest on runs that weren't added for it."]}}